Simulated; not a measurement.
{"formula": "Ba2Pd", "space_group": "P6_3mc", "property": "Bader charges", "method": {"name": "r²SCAN+rVV10, with Bader's analysis of the density", "program": "our DFT code", "known_error": "In our tests on over 100 crystals, our DFT code's and VASP's mean charges of an element differed by 0.01 e in the median, and by about 0.3 e at most, in perchlorates, where our DFT code's match a calculation with all the electrons."}, "notes": ["A Bader charge is not an oxidation state: in a salt it's usually smaller, and in an alloy it also counts how the atoms share the space.", "Our own script averages the atoms' charges, and gives any maximum of the density on a bond between two like atoms of a non-metal or metalloid to those atoms.", "Electrons between the atoms, as in an electride, count as an atom's unless the density has a maximum there."], "values": {"mean_charges_e": {"Ba": 0.81, "Pd": -1.62}, "mean_basin_volumes_Å3": {"Ba": 45.9, "Pd": 42.9}}, "structure": {"cell": {"a": 4.567, "c": 14.919}, "sites": [["Ba", "2a", 0, 0, 0], ["Ba", "2b", "1/3", "2/3", 0.2302], ["Pd", "2b", "1/3", "2/3", 0.6149]], "relaxed_in": "r²SCAN+rVV10", "starting_structure": "a calculated one from the Open Quantum Materials Database"}, "ground_state": {"method": "r²SCAN+rVV10", "program": "our DFT code", "energy_above_hull_meV_per_atom": 0, "magnetic_order": "none"}, "run_times": {"this_property": ["Our DFT code, r²SCAN+rVV10 single point with Bader charges (6 atoms, 484 k-points): 21 s on 4 vCPUs (AMD EPYC)."]}}